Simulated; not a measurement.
{"formula": "BaTiIr", "space_group": "P4/nmm", "property": "electric field gradients and quadrupole couplings", "method": {"name": "r²SCAN", "program": "dft", "known_error": "These runs use's own PAW data, which differ from the ground state's."}, "notes": ["The gradients are for atoms at rest. Vzz is the tensor's principal value of largest size. A coupling is the size of eQVzz/h, for the isotope's tabulated quadrupole moment Q (Stone, IAEA, INDC(NDS)-0833, 2021).", "Spin–orbit coupling is left out, which can move the gradients at and beside Ir. In our tests it moved some heavy elements' by next to nothing, and Bi's in Bi₂Se₃ by over half."], "caution": "Some of these results are doubtful; see the notes after them.", "structure": {"origin_choice": 2, "cell": {"a": 4.313, "c": 9.689}, "sites": [["Ba", "2c", 0.25, 0.25, 0.3036], ["Ti", "2a", 0.75, 0.25, 0], ["Ir", "2c", 0.25, 0.25, 0.8657]], "relaxed_in": "r²SCAN", "starting_structure": "a guess, made by putting other elements into a known structure and scaling its cell"}, "values": {"sites": {"Ba": {"Vzz_1e21_V_per_m2": 1.61, "asymmetry": 0.0, "isotope": "137Ba", "quadrupole_coupling_size_MHz": 9.21, "highest_NQR_line_MHz": 4.6}, "Ti": {"Vzz_1e21_V_per_m2": 2.5, "asymmetry": 0.0, "isotope": "49Ti", "quadrupole_coupling_size_MHz": 14.9, "highest_NQR_line_MHz": 3.2}, "Ir": {"Vzz_1e21_V_per_m2": 2.09, "asymmetry": 0.0, "Vzz_axis": "along c", "isotope": "191Ir", "quadrupole_coupling_size_MHz": 41.3, "highest_NQR_line_MHz": 20.6}}}, "ground_state": {"method": "r²SCAN", "program": "dft", "energy_above_hull_meV_per_atom": null, "magnetic_order": "none"}, "notes_on_the_results": {"notes": ["By Löwdin's projections in the DFT code, Ir's d orbitals hold 8.13 electrons, and dxy + dx²−y² − (dxz + dyz)/2 − dz² is −0.04, with z along the axis of Vzz. These counts move charge from anions to cations, so they compare only between sites with like neighbours, and to about 0.03 electron. A positive imbalance makes Vzz more positive, but uneven p orbitals, which aren't counted, often outweigh it.", "The gradient at Ir is less sure than the known error says.", "At Ba and Ti, a coarser mesh of k-points may change the gradient by up to a quarter, or by 0.04 × 10²¹ V/m² where it is small.", "The remaining notes are on the crystal's structure and ground state.", "The crystal's relaxation moved far from the starting structure.", "Spin–orbit coupling takes the ground state's density of states at the Fermi level from 0.91 to 1.26 per eV per atom. So large a change may come from a sharp peak, and is then unreliable.", "We don't give the energy above the hull, which is in doubt."]}, "run_times": {"this_property": ["r²SCAN single point with electric field gradients (6 atoms, 2,250 k-points): 1.9 min on 4 vCPUs (Intel Xeon).", "r²SCAN single point with electric field gradients on a coarser k-mesh as a check (6 atoms, 1,024 k-points): 22 s on 4 vCPUs (Intel Xeon).", "r²SCAN single point (6 atoms, 486 k-points): 16 s on 4 vCPUs (Intel Xeon).", "Together these used 9.9 vCPU-minutes."]}}